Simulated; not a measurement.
{"formula": "SrCu4AsP2", "space_group": "P4/mmm", "property": "Bader charges", "method": {"name": "r²SCAN, with Bader's analysis of the density", "program": "our DFT code", "known_error": "In our tests on over 100 crystals, our DFT code's and VASP's mean charges of an element differed by 0.01 e in the median, and by about 0.3 e at most, in perchlorates, where our DFT code's match a calculation with all the electrons."}, "notes": ["A Bader charge is not an oxidation state: in a salt it's usually smaller, and in an alloy it also counts how the atoms share the space.", "Our own script averages the atoms' charges, and gives any maximum of the density on a bond between two like atoms of a non-metal or metalloid to those atoms.", "Electrons between the atoms, as in an electride, count as an atom's unless the density has a maximum there."], "values": {"mean_charges_e": {"Sr": 1.38, "Cu": 0.23, "As": -0.67, "P": -0.81}, "mean_basin_volumes_Å3": {"Sr": 16.4, "Cu": 13.2, "As": 19.5, "P": 19.6}}, "structure": {"cell": {"a": 4.116, "c": 7.545}, "sites": [["Sr", "1a", 0, 0, 0], ["Cu", "4i", 0, 0.5, 0.3162], ["As", "1b", 0, 0, 0.5], ["P", "2h", 0.5, 0.5, 0.1553]], "relaxed_in": "r²SCAN", "starting_structure": "a calculated one from the Alexandria database"}, "ground_state": {"method": "r²SCAN", "program": "our DFT code", "energy_above_hull_meV_per_atom": 29, "magnetic_order": "none"}, "run_times": {"this_property": ["Our DFT code, r²SCAN single point with Bader charges (8 atoms, 720 k-points): 22 s on 4 vCPUs (AMD EPYC)."]}}